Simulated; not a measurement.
{"formula": "Pd4SnSb12", "space_group": "Im-3", "property": "electric field gradients and quadrupole couplings", "method": {"name": "r²SCAN+rVV10", "program": "our DFT code", "known_error": "In our tests on 74 crystals, 83 quadrupole couplings of various elements lay typically 10% from the measured ones, and within 25% four times in five, though small ones can be far off."}, "notes": ["The gradients are for atoms at rest. Vzz is the tensor's principal value of largest size. A coupling is the size of eQVzz/h, for the isotope's tabulated quadrupole moment Q (Stone, IAEA, INDC(NDS)-0833, 2021).", "Spin–orbit coupling is left out, which can move the gradients at and beside Sn and Sb. In our tests it moved some heavy elements' by next to nothing, and Bi's in Bi₂Se₃ by over half.", "The gradient at Pd is what is left of large parts that cancel. In our repeats of gradients over 0.3 × 10²¹ V/m² that passed our other checks, our DFT code's and VASP's sizes differed by over a quarter at 3 of 36 sites of Pd and 12 of 55 of Pt."], "caution": "Some of these results are doubtful; see the notes after them.", "structure": {"cell": {"a": 9.491}, "sites": [["Pd", "8c", 0.25, 0.25, 0.25], ["Sn", "2a", 0, 0, 0], ["Sb", "24g", 0, 0.1523, 0.3408]], "relaxed_in": "r²SCAN+rVV10", "starting_structure": "a calculated one from the Alexandria database"}, "values": {"sites": {"Pd": {"Vzz_1e21_V_per_m2": -0.84, "asymmetry": 0.0, "isotope": "105Pd", "quadrupole_coupling_size_MHz": 13.5, "highest_NQR_line_MHz": 4.04}, "Sn": {"Vzz_1e21_V_per_m2": 0.0}, "Sb": {"Vzz_1e21_V_per_m2": -7.65, "asymmetry": 0.97, "Vzz_axis": "along ⟨100⟩", "isotope": "121Sb", "quadrupole_coupling_size_MHz": 100, "highest_NQR_line_MHz": 26.7}}}, "ground_state": {"method": "r²SCAN+rVV10", "program": "our DFT code", "energy_above_hull_meV_per_atom": 69, "magnetic_order": "none"}, "notes_on_the_results": {"notes": ["By Löwdin's projections, Sb's p orbital along the axis of Vzz holds 1.15 electrons, and the two across it 1.04 each on average. These counts move charge from anions to cations, so they compare only between sites with like neighbours, and to about 0.03 electron. In our tests an imbalance of under 0.2 electron followed the gradient poorly.", "At Pd, a coarser mesh of k-points may change the gradient by up to a quarter, or by 0.04 × 10²¹ V/m² where it is small.", "Where the asymmetry is near 1, Vzz's sign and axis say little."]}, "run_times": {"this_property": ["Our DFT code, r²SCAN+rVV10 single point with electric field gradients, 2 runs (17 atoms): 21 s (8×8×8 k-mesh) and 21 s (6×6×6 k-mesh) on 16 vCPUs (Intel Xeon).", "Our DFT code, r²SCAN+rVV10 single point (17 atoms, 6×6×6 k-mesh): 20 s on 16 vCPUs (Intel Xeon).", "Together these used 17 vCPU-minutes."]}}